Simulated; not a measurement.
{"material": "amorphous Y₀.₈Ta₀.₂O₁.₇ on GaN", "family": "amorphous insulators on GaN and silicon carbide", "design": {"channel": "GaN", "host": "Y", "guest": "Ta", "share": 0.2, "nitrogen": 0}, "what": "one periodic stack of amorphous Y₀.₈Ta₀.₂O₁.₇ and GaN(0001), with two interfaces", "formula": "Ga120Ta8Y32H18N120O77", "method": "Quenched from the melt with the learned potential PET-MAD, and partly relaxed in r²SCAN with the channel's inner planes held. The barriers use this stack's line-up, HSE06 edges for the channel, and dielectric-dependent PBE0 edges for the vibrating glass. The channel is two mirrored halves, whose backs are capped with hydrogen and face each other across a gap.", "check_against_measurements": {"summary": "Barriers for holes were compared with 18 photoemission values from three groups, mostly of simple oxides on GaN. A change of insulator within one group's values was 0.63 eV off, against 1.03 eV for predicting no change, but among the metal oxides alone it was hardly better than predicting no change. Barriers for electrons failed the same check (1.6 eV off, no better than no change), and oxynitrides, the interface's own dipole and the other properties are unchecked.", "properties": {"barrier for holes": {"bar": "missed, with an error in a change of 0.63 eV, where 0.5 was allowed and predicting no change gives 1.03", "least_change_taken_as_resolved": "0.65 eV"}}, "failed": {"barrier for electrons": "an error in a change of 1.63 eV, against a bar of 0.50 and 1.60 for predicting no change"}}, "known_limit": "Against 12 measured cases on GaN and SiC, ten of this method's conduction edges were within about 0.8 eV, as often high as low. MgO's was about 3 eV too low, and that of an oxide of Al and Ti 1.5 eV too high. So a change in the barrier for electrons between insulators was no better than predicting none.", "caveats": ["By our own rule, a cell is partly crystallised if its cations' strongest Bragg peak is over half a perfect crystal's. Glassy ones have 0.15 to 0.4 of it, and some lie between.", "The hybrid's gaps of these glasses can miss those of real films by about 2 eV either way. Silica's is 9.9 eV against a measured 8.9 (Afanas'ev and Stesmans, 2000), and MgO's barriers on GaN are 2.3 eV for holes and 0.1 for electrons, against a measured 1.2 and 2.8 (Supardan and colleagues, 2019)."], "quench_ps": 13.8, "partly_crystallised": false, "strongest_bragg_peak_of_the_cations": 0.499, "barriers_ev": {"electrons": 1.507, "holes": 1.176}, "r2scan_gap_at_one_k_point_ev": 1.545, "largest_force_left_ev_angstrom": 0.073, "structure_from_learned_potential": {"lattice_angstrom": [[9.567, 5.524, 0.0], [-9.567, 5.524, 0.0], [0.0, 0.0, 47.081]], "sites_fractional": [["Ga", 0.0003, 0.5056, 0.5978], ["Ga", 0.1724, 0.8376, 0.5941], ["Ga", 0.9958, 0.9928, 0.5976], ["Ga", 0.1639, 0.3403, 0.5953], ["Ga", 0.3347, 0.6738, 0.5967], ["Ga", 0.3352, 0.1689, 0.5953], ["Ga", 0.4896, 0.4921, 0.5942], ["Ga", 0.664, 0.8289, 0.5981], ["Ga", 0.5016, 0.0028, 0.5965], ["Ga", 0.6687, 0.3339, 0.5951], ["Ga", 0.8219, 0.6588, 0.5965], ["Ga", 0.8343, 0.1671, 0.5975], ["N", 0.1668, 0.6682, 0.5823], ["N", 0.337, 0.0034, 0.5816], ["N", 0.163, 0.1671, 0.5839], ["N", 0.3283, 0.5054, 0.5816], ["N", 0.5021, 0.8365, 0.5831], ["N", 0.501, 0.3311, 0.581], ["N", 0.6603, 0.6636, 0.5823], ["N", 0.832, 0.9975, 0.584], ["N", 0.6679, 0.165, 0.5825], ["N", 0.834, 0.5013, 0.5822], ["N", 0.997, 0.8281, 0.5834], ["N", 0.9951, 0.3358, 0.5827], ["Ga", 0.1665, 0.6659, 0.5409], ["Ga", 0.3346, 0.0008, 0.5404], ["Ga", 0.1658, 0.1665, 0.5416], ["Ga", 0.3325, 0.5011, 0.5406], ["Ga", 0.5005, 0.8336, 0.5414], ["Ga", 0.5005, 0.3329, 0.5403], ["Ga", 0.6661, 0.6667, 0.541], ["Ga", 0.833, 0.9997, 0.5418], ["Ga", 0.667, 0.1661, 0.5411], ["Ga", 0.834, 0.5004, 0.541], ["Ga", 0.9992, 0.8324, 0.5413], ["Ga", 0.9987, 0.3337, 0.5413], ["N", 0.0, 0.5, 0.5272], ["N", 0.1667, 0.8333, 0.5272], ["N", 0.0, 0.0, 0.5272], ["N", 0.1667, 0.3333, 0.5272], ["N", 0.3333, 0.6667, 0.5272], ["N", 0.3333, 0.1667, 0.5272], ["N", 0.5, 0.5, 0.5272], ["N", 0.6667, 0.8333, 0.5272], ["N", 0.5, 0.0, 0.5272], ["N", 0.6667, 0.3333, 0.5272], ["N", 0.8333, 0.6667, 0.5272], ["N", 0.8333, 0.1667, 0.5272], ["Ga", 0.0, 0.5, 0.4856], ["Ga", 0.1667, 0.8333, 0.4856], ["Ga", 0.0, 0.0, 0.4856], ["Ga", 0.1667, 0.3333, 0.4856], ["Ga", 0.3333, 0.6667, 0.4856], ["Ga", 0.3333, 0.1667, 0.4856], ["Ga", 0.5, 0.5, 0.4856], ["Ga", 0.6667, 0.8333, 0.4856], ["Ga", 0.5, 0.0, 0.4856], ["Ga", 0.6667, 0.3333, 0.4856], ["Ga", 0.8333, 0.6667, 0.4856], ["Ga", 0.8333, 0.1667, 0.4856], ["N", 0.1667, 0.6667, 0.472], ["N", 0.3333, 1.0, 0.472], ["N", 0.1667, 0.1667, 0.472], ["N", 0.3333, 0.5, 0.472], ["N", 0.5, 0.8333, 0.472], ["N", 0.5, 0.3333, 0.472], ["N", 0.6667, 0.6667, 0.472], ["N", 0.8333, 1.0, 0.472], ["N", 0.6667, 0.1667, 0.472], ["N", 0.8333, 0.5, 0.472], ["N", 0.0, 0.8333, 0.472], ["N", 1.0, 0.3333, 0.472], ["Ga", 0.1667, 0.6667, 0.4305], ["Ga", 0.3333, 1.0, 0.4305], ["Ga", 0.1667, 0.1667, 0.4305], ["Ga", 0.3333, 0.5, 0.4305], ["Ga", 0.5, 0.8333, 0.4305], ["Ga", 0.5, 0.3333, 0.4305], ["Ga", 0.6667, 0.6667, 0.4305], ["Ga", 0.8333, 1.0, 0.4305], ["Ga", 0.6667, 0.1667, 0.4305], ["Ga", 0.8333, 0.5, 0.4305], ["Ga", 0.0, 0.8333, 0.4305], ["Ga", 1.0, 0.3333, 0.4305], ["N", 0.0, 0.5, 0.4169], ["N", 0.1667, 0.8333, 0.4169], ["N", 0.0, 0.0, 0.4169], ["N", 0.1667, 0.3333, 0.4169], ["N", 0.3333, 0.6667, 0.4169], ["N", 0.3333, 0.1667, 0.4169], ["N", 0.5, 0.5, 0.4169], ["N", 0.6667, 0.8333, 0.4169], ["N", 0.5, 0.0, 0.4169], ["N", 0.6667, 0.3333, 0.4169], ["N", 0.8333, 0.6667, 0.4169], ["N", 0.8333, 0.1667, 0.4169], ["Ga", 0.0, 0.5, 0.3753], ["Ga", 0.1667, 0.8333, 0.3753], ["Ga", 0.0, 0.0, 0.3753], ["Ga", 0.1667, 0.3333, 0.3753], ["Ga", 0.3333, 0.6667, 0.3753], ["Ga", 0.3333, 0.1667, 0.3753], ["Ga", 0.5, 0.5, 0.3753], ["Ga", 0.6667, 0.8333, 0.3753], ["Ga", 0.5, 0.0, 0.3753], ["Ga", 0.6667, 0.3333, 0.3753], ["Ga", 0.8333, 0.6667, 0.3753], ["Ga", 0.8333, 0.1667, 0.3753], ["N", 0.1667, 0.6667, 0.3617], ["N", 0.3333, 1.0, 0.3617], ["N", 0.1667, 0.1667, 0.3617], ["N", 0.3333, 0.5, 0.3617], ["N", 0.5, 0.8333, 0.3617], ["N", 0.5, 0.3333, 0.3617], ["N", 0.6667, 0.6667, 0.3617], ["N", 0.8333, 1.0, 0.3617], ["N", 0.6667, 0.1667, 0.3617], ["N", 0.8333, 0.5, 0.3617], ["N", 0.0, 0.8333, 0.3617], ["N", 1.0, 0.3333, 0.3617], ["H", 0.3333, 1.0, 0.34], ["H", 0.1667, 0.1667, 0.34], ["H", 0.3333, 0.5, 0.34], ["H", 0.5, 0.8333, 0.34], ["H", 0.6667, 0.6667, 0.34], ["H", 0.6667, 0.1667, 0.34], ["H", 0.8333, 0.5, 0.34], ["H", 0.0, 0.8333, 0.34], ["H", 1.0, 0.3333, 0.34], ["Ga", 0.9993, 0.4986, 0.0075], ["Ga", 0.1647, 0.8339, 0.001], ["Ga", 0.0004, 0.0046, 0.9982], ["Ga", 0.1643, 0.3375, 0.0021], ["Ga", 0.337, 0.6673, 0.9986], ["Ga", 0.3343, 0.1685, 0.0073], ["Ga", 0.4964, 0.4971, 0.9998], ["Ga", 0.6707, 0.8353, 0.9982], ["Ga", 0.5021, 0.0006, 0.9968], ["Ga", 0.667, 0.3349, 0.001], ["Ga", 0.8311, 0.6675, 0.998], ["Ga", 0.8271, 0.1646, 0.0006], ["N", 0.1685, 0.6672, 0.0132], ["N", 0.3349, 0.0001, 0.0132], ["N", 0.1668, 0.1691, 0.0138], ["N", 0.3334, 0.5017, 0.0145], ["N", 0.502, 0.8359, 0.0125], ["N", 0.5008, 0.3342, 0.0151], ["N", 0.6642, 0.665, 0.0129], ["N", 0.8345, 0.0014, 0.0137], ["N", 0.6612, 0.1658, 0.014], ["N", 0.8343, 0.5039, 0.0139], ["N", 0.9982, 0.8353, 0.0127], ["N", 0.9942, 0.3304, 0.0157], ["Ga", 0.1691, 0.668, 0.0557], ["Ga", 0.3349, 0.9989, 0.0556], ["Ga", 0.1647, 0.1662, 0.0559], ["Ga", 0.3343, 0.501, 0.0553], ["Ga", 0.5013, 0.8342, 0.0541], ["Ga", 0.5015, 0.3353, 0.0564], ["Ga", 0.6664, 0.6671, 0.0544], ["Ga", 0.833, 0.9995, 0.0548], ["Ga", 0.6655, 0.1657, 0.055], ["Ga", 0.8321, 0.5011, 0.0559], ["Ga", 0.9988, 0.8336, 0.0545], ["Ga", 0.9987, 0.3313, 0.0567], ["N", 0.0, 0.5, 0.0688], ["N", 0.1667, 0.8333, 0.0688], ["N", 0.0, 0.0, 0.0688], ["N", 0.1667, 0.3333, 0.0688], ["N", 0.3333, 0.6667, 0.0688], ["N", 0.3333, 0.1667, 0.0688], ["N", 0.5, 0.5, 0.0688], ["N", 0.6667, 0.8333, 0.0688], ["N", 0.5, 0.0, 0.0688], ["N", 0.6667, 0.3333, 0.0688], ["N", 0.8333, 0.6667, 0.0688], ["N", 0.8333, 0.1667, 0.0688], ["Ga", 0.0, 0.5, 0.1103], ["Ga", 0.1667, 0.8333, 0.1103], ["Ga", 0.0, 0.0, 0.1103], ["Ga", 0.1667, 0.3333, 0.1103], ["Ga", 0.3333, 0.6667, 0.1103], ["Ga", 0.3333, 0.1667, 0.1103], ["Ga", 0.5, 0.5, 0.1103], ["Ga", 0.6667, 0.8333, 0.1103], ["Ga", 0.5, 0.0, 0.1103], ["Ga", 0.6667, 0.3333, 0.1103], ["Ga", 0.8333, 0.6667, 0.1103], ["Ga", 0.8333, 0.1667, 0.1103], ["N", 0.1667, 0.6667, 0.1239], ["N", 0.3333, 1.0, 0.1239], ["N", 0.1667, 0.1667, 0.1239], ["N", 0.3333, 0.5, 0.1239], ["N", 0.5, 0.8333, 0.1239], ["N", 0.5, 0.3333, 0.1239], ["N", 0.6667, 0.6667, 0.1239], ["N", 0.8333, 1.0, 0.1239], ["N", 0.6667, 0.1667, 0.1239], ["N", 0.8333, 0.5, 0.1239], ["N", 0.0, 0.8333, 0.1239], ["N", 1.0, 0.3333, 0.1239], ["Ga", 0.1667, 0.6667, 0.1655], ["Ga", 0.3333, 1.0, 0.1655], ["Ga", 0.1667, 0.1667, 0.1655], ["Ga", 0.3333, 0.5, 0.1655], ["Ga", 0.5, 0.8333, 0.1655], ["Ga", 0.5, 0.3333, 0.1655], ["Ga", 0.6667, 0.6667, 0.1655], ["Ga", 0.8333, 1.0, 0.1655], ["Ga", 0.6667, 0.1667, 0.1655], ["Ga", 0.8333, 0.5, 0.1655], ["Ga", 0.0, 0.8333, 0.1655], ["Ga", 1.0, 0.3333, 0.1655], ["N", 0.0, 0.5, 0.1791], ["N", 0.1667, 0.8333, 0.1791], ["N", 0.0, 0.0, 0.1791], ["N", 0.1667, 0.3333, 0.1791], ["N", 0.3333, 0.6667, 0.1791], ["N", 0.3333, 0.1667, 0.1791], ["N", 0.5, 0.5, 0.1791], ["N", 0.6667, 0.8333, 0.1791], ["N", 0.5, 0.0, 0.1791], ["N", 0.6667, 0.3333, 0.1791], ["N", 0.8333, 0.6667, 0.1791], ["N", 0.8333, 0.1667, 0.1791], ["Ga", 0.0, 0.5, 0.2207], ["Ga", 0.1667, 0.8333, 0.2207], ["Ga", 0.0, 0.0, 0.2207], ["Ga", 0.1667, 0.3333, 0.2207], ["Ga", 0.3333, 0.6667, 0.2207], ["Ga", 0.3333, 0.1667, 0.2207], ["Ga", 0.5, 0.5, 0.2207], ["Ga", 0.6667, 0.8333, 0.2207], ["Ga", 0.5, 0.0, 0.2207], ["Ga", 0.6667, 0.3333, 0.2207], ["Ga", 0.8333, 0.6667, 0.2207], ["Ga", 0.8333, 0.1667, 0.2207], ["N", 0.1667, 0.6667, 0.2343], ["N", 0.3333, 1.0, 0.2343], ["N", 0.1667, 0.1667, 0.2343], ["N", 0.3333, 0.5, 0.2343], ["N", 0.5, 0.8333, 0.2343], ["N", 0.5, 0.3333, 0.2343], ["N", 0.6667, 0.6667, 0.2343], ["N", 0.8333, 1.0, 0.2343], ["N", 0.6667, 0.1667, 0.2343], ["N", 0.8333, 0.5, 0.2343], ["N", 0.0, 0.8333, 0.2343], ["N", 1.0, 0.3333, 0.2343], ["H", 0.3333, 1.0, 0.2559], ["H", 0.1667, 0.1667, 0.2559], ["H", 0.3333, 0.5, 0.2559], ["H", 0.5, 0.8333, 0.2559], ["H", 0.6667, 0.6667, 0.2559], ["H", 0.6667, 0.1667, 0.2559], ["H", 0.8333, 0.5, 0.2559], ["H", 0.0, 0.8333, 0.2559], ["H", 1.0, 0.3333, 0.2559], ["O", 0.8056, 0.1959, 0.8591], ["Y", 0.1631, 0.1774, 0.6519], ["Y", 0.4019, 0.8367, 0.8617], ["Y", 0.8562, 0.0085, 0.8532], ["Y", 0.851, 0.3423, 0.661], ["O", 0.1762, 0.7122, 0.6822], ["O", 0.0617, 0.2132, 0.8341], ["O", 0.1767, 0.7784, 0.8546], ["O", 0.2749, 0.7946, 0.7996], ["O", 0.6305, 0.3342, 0.9051], ["O", 0.1441, 0.3434, 0.6344], ["Y", 0.5726, 0.0907, 0.7293], ["O", 0.5768, 0.4127, 0.6826], ["O", 0.7598, 0.6827, 0.8983], ["Y", 0.9245, 0.7344, 0.8631], ["Ta", 0.4567, 0.863, 0.7872], ["Y", 0.079, 0.6155, 0.8194], ["O", 0.2583, 0.6051, 0.7385], ["O", 0.4785, 0.8671, 0.6877], ["Y", 0.2263, 0.986, 0.8351], ["O", 0.5508, 0.914, 0.8227], ["O", 0.5081, 0.0024, 0.9573], ["O", 0.3191, 0.0841, 0.9196], ["O", 0.604, 0.8606, 0.8867], ["O", 0.0197, 0.3796, 0.6939], ["Y", 0.5872, 0.5978, 0.6582], ["O", 0.801, 0.7553, 0.7574], ["O", 0.3388, 0.8244, 0.9088], ["O", 0.6722, 0.4377, 0.7719], ["O", 0.4683, 0.6937, 0.7887], ["O", 0.2261, 0.0599, 0.7927], ["Y", 0.6098, 0.6102, 0.7886], ["O", 0.0074, 0.5733, 0.7717], ["Y", 0.6206, 0.477, 0.7238], ["O", 0.8282, 0.082, 0.8072], ["O", 0.0096, 0.5237, 0.6373], ["O", 0.7891, 0.2432, 0.748], ["O", 0.8927, 0.327, 0.914], ["O", 0.6525, 0.8142, 0.6375], ["O", 0.0311, 0.9604, 0.8565], ["Y", 0.8669, 0.8498, 0.9326], ["O", 0.6688, 0.3545, 0.9629], ["Y", 0.5093, 0.2155, 0.6609], ["Ta", 0.5834, 0.6732, 0.8751], ["Y", 0.0356, 0.8711, 0.776], ["O", 0.9835, 0.7521, 0.8155], ["O", 0.4055, 0.4164, 0.8025], ["O", 0.6675, 0.1733, 0.6874], ["Y", 0.0978, 0.6522, 0.7263], ["O", 0.3349, 0.0105, 0.6847], ["O", 0.8203, 0.6647, 0.9593], ["Y", 0.3171, 0.4721, 0.9369], ["Y", 0.5199, 0.824, 0.9332], ["O", 0.0089, 0.0291, 0.9598], ["O", 0.8087, 0.995, 0.7058], ["Y", 0.2261, 0.0527, 0.7193], ["O", 0.4479, 0.204, 0.7368], ["O", 0.1593, 0.4598, 0.8102], ["O", 0.3308, 0.161, 0.6343], ["O", 0.873, 0.3476, 0.8029], ["Y", 0.2001, 0.5173, 0.6631], ["Y", 0.2844, 0.4043, 0.8447], ["Ta", 0.9896, 0.2585, 0.8022], ["Y", 0.4417, 0.2376, 0.7851], ["O", 0.1877, 0.2962, 0.9101], ["O", 0.6836, 0.3264, 0.6336], ["O", 0.9225, 0.0348, 0.9018], ["O", 0.8014, 0.6503, 0.636], ["O", 0.5818, 0.2917, 0.822], ["O", 0.1061, 0.4368, 0.8684], ["O", 0.469, 0.4511, 0.9621], ["Y", 0.6806, 0.9881, 0.6629], ["O", 0.499, 0.002, 0.6374], ["O", 0.6761, 0.7002, 0.7055], ["O", 0.5127, 0.6222, 0.9151], ["O", 0.4885, 0.5331, 0.7487], ["O", 0.9012, 0.5175, 0.8595], ["O", 0.4104, 0.6381, 0.8571], ["Y", 0.5137, 0.2796, 0.865], ["O", 0.1392, 0.3568, 0.9651], ["O", 0.4449, 0.4535, 0.631], ["O", 0.7346, 0.7657, 0.8468], ["O", 0.3328, 0.7085, 0.6364], ["Ta", 0.2334, 0.8954, 0.9255], ["O", 0.0758, 0.2772, 0.7661], ["Y", 0.1526, 0.1025, 0.8932], ["O", 0.1989, 0.8581, 0.6337], ["Ta", 0.3362, 0.8577, 0.6609], ["O", 0.0065, 0.0062, 0.7421], ["O", 0.4446, 0.0519, 0.8543], ["O", 0.1539, 0.1844, 0.698], ["Ta", 0.8297, 0.4186, 0.763], ["O", 0.973, 0.8273, 0.6985], ["Y", 0.6469, 0.5042, 0.9321], ["Y", 0.9919, 0.2068, 0.7209], ["O", 0.5181, 0.0694, 0.7824], ["O", 0.693, 0.846, 0.9594], ["O", 0.182, 0.8398, 0.9626], ["Y", 0.9985, 0.7778, 0.654], ["O", 0.5218, 0.8884, 0.7476], ["O", 0.8321, 0.1636, 0.6374], ["O", 0.0625, 0.8523, 0.9084], ["O", 0.3937, 0.5643, 0.6833], ["Ta", 0.9239, 0.3736, 0.8753], ["Y", 0.657, 0.1464, 0.8206], ["Y", 0.6679, 0.2069, 0.9354], ["O", 0.3541, 0.6653, 0.9602], ["Ta", 0.8496, 0.8557, 0.7206], ["O", 0.8462, 0.5031, 0.7269], ["Y", 0.4663, 0.6997, 0.7185], ["Y", 0.2858, 0.4848, 0.7714], ["O", 0.0051, 0.9729, 0.6374], ["Y", 0.9869, 0.2028, 0.9356], ["O", 0.5114, 0.4793, 0.8662], ["O", 0.815, 0.176, 0.9626], ["O", 0.1604, 0.8559, 0.7428], ["O", 0.2929, 0.2019, 0.8577]]}, "structure_after_r2scan": {"lattice_angstrom": [[9.567, 5.524, 0.0], [-9.567, 5.524, 0.0], [0.0, 0.0, 47.081]], "sites_fractional": [["Ga", 0.0006, 0.5032, 0.5974], ["Ga", 0.1727, 0.8362, 0.5937], ["Ga", 0.9975, 0.993, 0.5972], ["Ga", 0.1646, 0.3379, 0.5953], ["Ga", 0.335, 0.6726, 0.5964], ["Ga", 0.337, 0.1686, 0.5951], ["Ga", 0.4917, 0.4925, 0.5941], ["Ga", 0.6649, 0.829, 0.5978], ["Ga", 0.502, 0.0018, 0.5965], ["Ga", 0.6688, 0.3328, 0.5955], ["Ga", 0.8237, 0.6587, 0.5962], ["Ga", 0.8345, 0.166, 0.5975], ["N", 0.1671, 0.6668, 0.582], ["N", 0.3378, 0.0027, 0.5815], ["N", 0.1647, 0.1662, 0.5835], ["N", 0.3291, 0.5041, 0.5817], ["N", 0.5025, 0.8359, 0.5829], ["N", 0.5025, 0.3312, 0.581], ["N", 0.6618, 0.6639, 0.5822], ["N", 0.8332, 0.9974, 0.5838], ["N", 0.6682, 0.1643, 0.5826], ["N", 0.8342, 0.4999, 0.5822], ["N", 0.998, 0.8278, 0.5831], ["N", 0.9961, 0.334, 0.5826], ["Ga", 0.1665, 0.6657, 0.5409], ["Ga", 0.3349, 0.0008, 0.5405], ["Ga", 0.1661, 0.1665, 0.5415], ["Ga", 0.3325, 0.501, 0.5407], ["Ga", 0.5006, 0.8338, 0.5414], ["Ga", 0.5008, 0.333, 0.5404], ["Ga", 0.6662, 0.6668, 0.541], ["Ga", 0.8331, 0.9997, 0.5418], ["Ga", 0.6669, 0.1661, 0.5413], ["Ga", 0.8338, 0.5001, 0.5411], ["Ga", 0.9992, 0.8323, 0.5412], ["Ga", 0.9988, 0.3335, 0.5413], ["N", 0.0, 0.5, 0.5272], ["N", 0.1667, 0.8333, 0.5272], ["N", 0.0, 0.0, 0.5272], ["N", 0.1667, 0.3333, 0.5272], ["N", 0.3333, 0.6667, 0.5272], ["N", 0.3333, 0.1667, 0.5272], ["N", 0.5, 0.5, 0.5272], ["N", 0.6667, 0.8333, 0.5272], ["N", 0.5, 0.0, 0.5272], ["N", 0.6667, 0.3333, 0.5272], ["N", 0.8333, 0.6667, 0.5272], ["N", 0.8333, 0.1667, 0.5272], ["Ga", 0.0, 0.5, 0.4856], ["Ga", 0.1667, 0.8333, 0.4856], ["Ga", 0.0, 0.0, 0.4856], ["Ga", 0.1667, 0.3333, 0.4856], ["Ga", 0.3333, 0.6667, 0.4856], ["Ga", 0.3333, 0.1667, 0.4856], ["Ga", 0.5, 0.5, 0.4856], ["Ga", 0.6667, 0.8333, 0.4856], ["Ga", 0.5, 0.0, 0.4856], ["Ga", 0.6667, 0.3333, 0.4856], ["Ga", 0.8333, 0.6667, 0.4856], ["Ga", 0.8333, 0.1667, 0.4856], ["N", 0.1667, 0.6667, 0.472], ["N", 0.3333, 1.0, 0.472], ["N", 0.1667, 0.1667, 0.472], ["N", 0.3333, 0.5, 0.472], ["N", 0.5, 0.8333, 0.472], ["N", 0.5, 0.3333, 0.472], ["N", 0.6667, 0.6667, 0.472], ["N", 0.8333, 1.0, 0.472], ["N", 0.6667, 0.1667, 0.472], ["N", 0.8333, 0.5, 0.472], ["N", 0.0, 0.8333, 0.472], ["N", 1.0, 0.3333, 0.472], ["Ga", 0.1667, 0.6667, 0.4305], ["Ga", 0.3333, 1.0, 0.4305], ["Ga", 0.1667, 0.1667, 0.4305], ["Ga", 0.3333, 0.5, 0.4305], ["Ga", 0.5, 0.8333, 0.4305], ["Ga", 0.5, 0.3333, 0.4305], ["Ga", 0.6667, 0.6667, 0.4305], ["Ga", 0.8333, 1.0, 0.4305], ["Ga", 0.6667, 0.1667, 0.4305], ["Ga", 0.8333, 0.5, 0.4305], ["Ga", 0.0, 0.8333, 0.4305], ["Ga", 1.0, 0.3333, 0.4305], ["N", 0.0, 0.5, 0.4169], ["N", 0.1667, 0.8333, 0.4169], ["N", 0.0, 0.0, 0.4169], ["N", 0.1667, 0.3333, 0.4169], ["N", 0.3333, 0.6667, 0.4169], ["N", 0.3333, 0.1667, 0.4169], ["N", 0.5, 0.5, 0.4169], ["N", 0.6667, 0.8333, 0.4169], ["N", 0.5, 0.0, 0.4169], ["N", 0.6667, 0.3333, 0.4169], ["N", 0.8333, 0.6667, 0.4169], ["N", 0.8333, 0.1667, 0.4169], ["Ga", 0.0, 0.5, 0.3753], ["Ga", 0.1667, 0.8333, 0.3753], ["Ga", 0.0, 0.0, 0.3753], ["Ga", 0.1667, 0.3333, 0.3753], ["Ga", 0.3333, 0.6667, 0.3753], ["Ga", 0.3333, 0.1667, 0.3753], ["Ga", 0.5, 0.5, 0.3753], ["Ga", 0.6667, 0.8333, 0.3753], ["Ga", 0.5, 0.0, 0.3753], ["Ga", 0.6667, 0.3333, 0.3753], ["Ga", 0.8333, 0.6667, 0.3753], ["Ga", 0.8333, 0.1667, 0.3753], ["N", 0.1667, 0.6667, 0.3617], ["N", 0.3333, 1.0, 0.3617], ["N", 0.1667, 0.1667, 0.3617], ["N", 0.3333, 0.5, 0.3617], ["N", 0.5, 0.8333, 0.3617], ["N", 0.5, 0.3333, 0.3617], ["N", 0.6667, 0.6667, 0.3617], ["N", 0.8333, 1.0, 0.3617], ["N", 0.6667, 0.1667, 0.3617], ["N", 0.8333, 0.5, 0.3617], ["N", 0.0, 0.8333, 0.3617], ["N", 1.0, 0.3333, 0.3617], ["H", 0.3333, 1.0, 0.34], ["H", 0.1667, 0.1667, 0.34], ["H", 0.3333, 0.5, 0.34], ["H", 0.5, 0.8333, 0.34], ["H", 0.6667, 0.6667, 0.34], ["H", 0.6667, 0.1667, 0.34], ["H", 0.8333, 0.5, 0.34], ["H", 0.0, 0.8333, 0.34], ["H", 1.0, 0.3333, 0.34], ["Ga", 0.0005, 0.4992, 0.0068], ["Ga", 0.1659, 0.8343, 0.0003], ["Ga", 0.0017, 0.0045, 0.9977], ["Ga", 0.1657, 0.3371, 0.0016], ["Ga", 0.338, 0.667, 0.9979], ["Ga", 0.3354, 0.169, 0.0066], ["Ga", 0.4973, 0.4965, 0.9991], ["Ga", 0.6721, 0.8351, 0.9977], ["Ga", 0.5032, 0.0007, 0.9961], ["Ga", 0.6679, 0.335, 0.0005], ["Ga", 0.8319, 0.6671, 0.9974], ["Ga", 0.8286, 0.1643, 0.0002], ["N", 0.1699, 0.6678, 0.013], ["N", 0.3363, 0.0006, 0.0129], ["N", 0.1677, 0.1688, 0.0137], ["N", 0.3347, 0.5017, 0.0141], ["N", 0.5032, 0.8359, 0.012], ["N", 0.5021, 0.3344, 0.0148], ["N", 0.6651, 0.6647, 0.0125], ["N", 0.8357, 0.0011, 0.0135], ["N", 0.6628, 0.166, 0.0136], ["N", 0.8352, 0.5038, 0.0137], ["N", 0.9992, 0.8351, 0.0124], ["N", 0.9957, 0.331, 0.0153], ["Ga", 0.1693, 0.6681, 0.0554], ["Ga", 0.3351, 0.999, 0.0552], ["Ga", 0.1648, 0.1662, 0.0557], ["Ga", 0.3345, 0.5012, 0.055], ["Ga", 0.5015, 0.8343, 0.0537], ["Ga", 0.5016, 0.3353, 0.0561], ["Ga", 0.6664, 0.6671, 0.0541], ["Ga", 0.8331, 0.9994, 0.0545], ["Ga", 0.6655, 0.1657, 0.0547], ["Ga", 0.8322, 0.5012, 0.0556], ["Ga", 0.9988, 0.8335, 0.0542], ["Ga", 0.9987, 0.3313, 0.0563], ["N", 0.0, 0.5, 0.0688], ["N", 0.1667, 0.8333, 0.0688], ["N", 0.0, 0.0, 0.0688], ["N", 0.1667, 0.3333, 0.0688], ["N", 0.3333, 0.6667, 0.0688], ["N", 0.3333, 0.1667, 0.0688], ["N", 0.5, 0.5, 0.0688], ["N", 0.6667, 0.8333, 0.0688], ["N", 0.5, 0.0, 0.0688], ["N", 0.6667, 0.3333, 0.0688], ["N", 0.8333, 0.6667, 0.0688], ["N", 0.8333, 0.1667, 0.0688], ["Ga", 0.0, 0.5, 0.1103], ["Ga", 0.1667, 0.8333, 0.1103], ["Ga", 0.0, 0.0, 0.1103], ["Ga", 0.1667, 0.3333, 0.1103], ["Ga", 0.3333, 0.6667, 0.1103], ["Ga", 0.3333, 0.1667, 0.1103], ["Ga", 0.5, 0.5, 0.1103], ["Ga", 0.6667, 0.8333, 0.1103], ["Ga", 0.5, 0.0, 0.1103], ["Ga", 0.6667, 0.3333, 0.1103], ["Ga", 0.8333, 0.6667, 0.1103], ["Ga", 0.8333, 0.1667, 0.1103], ["N", 0.1667, 0.6667, 0.1239], ["N", 0.3333, 1.0, 0.1239], ["N", 0.1667, 0.1667, 0.1239], ["N", 0.3333, 0.5, 0.1239], ["N", 0.5, 0.8333, 0.1239], ["N", 0.5, 0.3333, 0.1239], ["N", 0.6667, 0.6667, 0.1239], ["N", 0.8333, 1.0, 0.1239], ["N", 0.6667, 0.1667, 0.1239], ["N", 0.8333, 0.5, 0.1239], ["N", 0.0, 0.8333, 0.1239], ["N", 1.0, 0.3333, 0.1239], ["Ga", 0.1667, 0.6667, 0.1655], ["Ga", 0.3333, 1.0, 0.1655], ["Ga", 0.1667, 0.1667, 0.1655], ["Ga", 0.3333, 0.5, 0.1655], ["Ga", 0.5, 0.8333, 0.1655], ["Ga", 0.5, 0.3333, 0.1655], ["Ga", 0.6667, 0.6667, 0.1655], ["Ga", 0.8333, 1.0, 0.1655], ["Ga", 0.6667, 0.1667, 0.1655], ["Ga", 0.8333, 0.5, 0.1655], ["Ga", 0.0, 0.8333, 0.1655], ["Ga", 1.0, 0.3333, 0.1655], ["N", 0.0, 0.5, 0.1791], ["N", 0.1667, 0.8333, 0.1791], ["N", 0.0, 0.0, 0.1791], ["N", 0.1667, 0.3333, 0.1791], ["N", 0.3333, 0.6667, 0.1791], ["N", 0.3333, 0.1667, 0.1791], ["N", 0.5, 0.5, 0.1791], ["N", 0.6667, 0.8333, 0.1791], ["N", 0.5, 0.0, 0.1791], ["N", 0.6667, 0.3333, 0.1791], ["N", 0.8333, 0.6667, 0.1791], ["N", 0.8333, 0.1667, 0.1791], ["Ga", 0.0, 0.5, 0.2207], ["Ga", 0.1667, 0.8333, 0.2207], ["Ga", 0.0, 0.0, 0.2207], ["Ga", 0.1667, 0.3333, 0.2207], ["Ga", 0.3333, 0.6667, 0.2207], ["Ga", 0.3333, 0.1667, 0.2207], ["Ga", 0.5, 0.5, 0.2207], ["Ga", 0.6667, 0.8333, 0.2207], ["Ga", 0.5, 0.0, 0.2207], ["Ga", 0.6667, 0.3333, 0.2207], ["Ga", 0.8333, 0.6667, 0.2207], ["Ga", 0.8333, 0.1667, 0.2207], ["N", 0.1667, 0.6667, 0.2343], ["N", 0.3333, 1.0, 0.2343], ["N", 0.1667, 0.1667, 0.2343], ["N", 0.3333, 0.5, 0.2343], ["N", 0.5, 0.8333, 0.2343], ["N", 0.5, 0.3333, 0.2343], ["N", 0.6667, 0.6667, 0.2343], ["N", 0.8333, 1.0, 0.2343], ["N", 0.6667, 0.1667, 0.2343], ["N", 0.8333, 0.5, 0.2343], ["N", 0.0, 0.8333, 0.2343], ["N", 1.0, 0.3333, 0.2343], ["H", 0.3333, 1.0, 0.2559], ["H", 0.1667, 0.1667, 0.2559], ["H", 0.3333, 0.5, 0.2559], ["H", 0.5, 0.8333, 0.2559], ["H", 0.6667, 0.6667, 0.2559], ["H", 0.6667, 0.1667, 0.2559], ["H", 0.8333, 0.5, 0.2559], ["H", 0.0, 0.8333, 0.2559], ["H", 1.0, 0.3333, 0.2559], ["O", 0.8057, 0.1947, 0.8597], ["Y", 0.1681, 0.174, 0.6528], ["Y", 0.4036, 0.8336, 0.8612], ["Y", 0.8538, 0.0032, 0.8531], ["Y", 0.8511, 0.3402, 0.6616], ["O", 0.1754, 0.7061, 0.6815], ["O", 0.064, 0.2102, 0.835], ["O", 0.1776, 0.7739, 0.8554], ["O", 0.2809, 0.7864, 0.8007], ["O", 0.6401, 0.3339, 0.904], ["O", 0.1487, 0.3382, 0.6344], ["Y", 0.5819, 0.0889, 0.7306], ["O", 0.5883, 0.4184, 0.6836], ["O", 0.7611, 0.6821, 0.8981], ["Y", 0.9266, 0.7312, 0.8631], ["Ta", 0.4626, 0.858, 0.788], ["Y", 0.0819, 0.6065, 0.821], ["O", 0.2594, 0.5913, 0.7378], ["O", 0.478, 0.8646, 0.6877], ["Y", 0.223, 0.9779, 0.8346], ["O", 0.5589, 0.9107, 0.8232], ["O", 0.5101, 0.0022, 0.9566], ["O", 0.3206, 0.0841, 0.918], ["O", 0.6072, 0.8578, 0.8861], ["O", 0.023, 0.3767, 0.6936], ["Y", 0.5937, 0.6015, 0.6584], ["O", 0.8022, 0.7408, 0.7563], ["O", 0.3418, 0.8251, 0.9081], ["O", 0.6751, 0.431, 0.7714], ["O", 0.4763, 0.6902, 0.7883], ["O", 0.2297, 0.0459, 0.7915], ["Y", 0.6127, 0.6019, 0.7897], ["O", 0.0123, 0.5766, 0.7724], ["Y", 0.6428, 0.4955, 0.7242], ["O", 0.8317, 0.0809, 0.8074], ["O", 0.0092, 0.5149, 0.6366], ["O", 0.7999, 0.2446, 0.7483], ["O", 0.9003, 0.3306, 0.9147], ["O", 0.6547, 0.8159, 0.6371], ["O", 0.0292, 0.9571, 0.8561], ["Y", 0.8682, 0.8484, 0.9322], ["O", 0.67, 0.3532, 0.9624], ["Y", 0.5111, 0.2171, 0.6625], ["Ta", 0.5843, 0.6691, 0.8746], ["Y", 0.0398, 0.8522, 0.7751], ["O", 0.9914, 0.7494, 0.8162], ["O", 0.408, 0.4095, 0.8025], ["O", 0.6667, 0.1697, 0.6875], ["Y", 0.1009, 0.6388, 0.7257], ["O", 0.3256, 0.0061, 0.6827], ["O", 0.8211, 0.6623, 0.9588], ["Y", 0.3181, 0.4698, 0.9361], ["Y", 0.5204, 0.8212, 0.9326], ["O", 0.0111, 0.0279, 0.9593], ["O", 0.8153, 0.9993, 0.7065], ["Y", 0.2283, 0.0447, 0.7199], ["O", 0.4464, 0.1862, 0.7371], ["O", 0.1649, 0.4554, 0.8098], ["O", 0.3378, 0.1653, 0.634], ["O", 0.8799, 0.3478, 0.8032], ["Y", 0.2022, 0.5142, 0.6626], ["Y", 0.2852, 0.3995, 0.8449], ["Ta", 0.9951, 0.2568, 0.8027], ["Y", 0.4434, 0.2282, 0.7847], ["O", 0.1878, 0.2992, 0.9076], ["O", 0.6818, 0.323, 0.6339], ["O", 0.9231, 0.0328, 0.9016], ["O", 0.8064, 0.6523, 0.6355], ["O", 0.5853, 0.2896, 0.8217], ["O", 0.0983, 0.443, 0.8651], ["O", 0.4703, 0.449, 0.9615], ["Y", 0.6809, 0.9869, 0.6635], ["O", 0.4987, 0.9989, 0.6373], ["O", 0.6792, 0.7052, 0.705], ["O", 0.513, 0.6203, 0.9148], ["O", 0.4941, 0.5291, 0.7488], ["O", 0.8904, 0.5116, 0.8592], ["O", 0.4127, 0.6346, 0.8563], ["Y", 0.5146, 0.2736, 0.8645], ["O", 0.1432, 0.3518, 0.9643], ["O", 0.4538, 0.4583, 0.631], ["O", 0.7327, 0.7575, 0.8459], ["O", 0.3321, 0.7056, 0.6358], ["Ta", 0.2367, 0.8963, 0.925], ["O", 0.0805, 0.272, 0.7667], ["Y", 0.1528, 0.1011, 0.8921], ["O", 0.1982, 0.8535, 0.633], ["Ta", 0.3365, 0.8553, 0.6608], ["O", 0.0105, 0.9978, 0.7434], ["O", 0.4463, 0.0473, 0.8527], ["O", 0.1574, 0.1792, 0.6988], ["Ta", 0.8363, 0.4175, 0.7639], ["O", 0.9727, 0.8322, 0.6976], ["Y", 0.6488, 0.5021, 0.9313], ["Y", 0.9992, 0.2073, 0.7214], ["O", 0.5259, 0.0654, 0.7826], ["O", 0.6934, 0.8437, 0.9588], ["O", 0.1834, 0.841, 0.962], ["Y", 0.0014, 0.7794, 0.6542], ["O", 0.522, 0.8819, 0.748], ["O", 0.8298, 0.1617, 0.6373], ["O", 0.0653, 0.851, 0.9078], ["O", 0.3979, 0.5662, 0.6825], ["Ta", 0.9185, 0.373, 0.8757], ["Y", 0.6598, 0.1431, 0.821], ["Y", 0.6734, 0.2076, 0.9351], ["O", 0.3535, 0.6625, 0.9594], ["Ta", 0.854, 0.8582, 0.7213], ["O", 0.8559, 0.5001, 0.727], ["Y", 0.4684, 0.6948, 0.7186], ["Y", 0.2924, 0.4795, 0.7717], ["O", 0.0103, 0.9742, 0.6366], ["Y", 0.9893, 0.2014, 0.9349], ["O", 0.512, 0.4739, 0.8666], ["O", 0.8174, 0.1727, 0.9622], ["O", 0.1619, 0.8434, 0.7408], ["O", 0.2939, 0.195, 0.8566]]}, "definitions": "The barrier for holes is the channel's valence edge less the insulator's, and that for electrons is the insulator's conduction edge less the channel's. By our own rule, the glass's valence edge passes over one filled level for every 20 anions, which in oxides usually puts it 0.2 to 0.7 eV under the highest, and with nitrogen can put it further. Its conduction edge passes over up to as many empty levels that are spread over fewer than ten atoms.", "run_times": ["r²SCAN and HSE06 on the channel's crystal (4 atoms): 11 s on 16 vCPUs (Intel Xeon).", "melt, quench and vibrations of the glass with PET-MAD, 6 runs (97 atoms): 1,615 to 3,636 s each on 4 vCPUs (AMD EPYC).", "r²SCAN relaxation of the glass in the DFT code, 6 runs (97 atoms): 122 to 611 s each on 16 vCPUs (AMD EPYC, Intel Xeon).", "levels of the glass in the DFT code, once with HSE06 and twice with dielectric-dependent PBE0, 6 runs (97 atoms): 213 to 469 s each on 16 vCPUs (AMD EPYC, Intel Xeon).", "melt and quench of the insulator on the channel with PET-MAD, 10 runs (285 atoms): 750 to 3,340 s each on 16 vCPUs (AMD EPYC, Intel Xeon).", "r²SCAN relaxation of the stack in the DFT code, 10 runs (375 atoms): 489 to 903 s each on 16 vCPUs (AMD EPYC, Intel Xeon)."]}